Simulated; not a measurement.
{"fragment": "Cl", "formula": "Cl", "face": "CsCl-type RuSi(110)", "about": "Part of a network of reactions for the thermal atomic layer deposition of RuSi on itself. The slab was cut from the crystal at rev-vdW-DF2's lattice (a = 2.931 Å), and is 6.3 Å thick, with its lowest 50% of atoms held and Ru and Si outermost. In rev-vdW-DF2 it had the lowest surface energy of 8 endings of 5 low-index faces that aren't polar, each in its smallest cell, at chemical potentials midway between those of the film's equilibria with its two neighbouring solids. In rev-vdW-DF2's tests of this slab with Cl, CO and an adatom, a finer k-mesh than the energies' moved an energy of adsorption by up to 0.03 eV (1.5%), a wider cell (where the site was the same) by 0.02 eV (1.1%), and more held layers by 0.04 eV (2.2%), where the percentages are of those energies' mean size. The film is taken to be this form of the crystal, though it may grow in another, or be amorphous.", "method": "Plane-wave PAW DFT. rev-vdW-DF2 made the structures and vibrations, from starts that learned potentials proposed, and r²SCAN+rVV10, optB88-vdW and RPBE are single points on those structures. optB88-vdW is close kin to rev-vdW-DF2, so their agreement shows little, and RPBE has no dispersion, so it binds large fragments too weakly. A star marks what is adsorbed. Each fragment is alone in its cell on a clean face, where a film that grows is crowded and rough. Energies are electronic, with no zero-point energy unless they say so. The slab is Ru32Si32, with its lowest 32 atoms held, in a cell of 0.97 nm² by 22.5 Å, with a dipole correction. Its k-mesh is 2×2 shifted for structures and 3×3 for energies, which are extrapolated from a Gaussian smearing of 0.2 eV. Each energy had a search for lower electronic states. rev-vdW-DF2's also tested for a magnet, and the other methods have spin only where it found one. Free molecules and solids were relaxed in rev-vdW-DF2 too, in cells and meshes of their own, and each method has one cutoff for them and the slab. Atoms count as bonded within 1.22 times the sum of their covalent radii plus 0.1 Å, and hollows of different stacking aren't told apart. Wavenumbers are with the slab held still, so by the reduced mass the stretch of a bond to one of its atoms is too low, by up to about half where that atom is much the lighter.", "search": "The learned potential PET-MAD relaxed 32 starts, which were made by docking it at random sites. Another learned potential relaxed 48 more starts. DFT relaxed 2 of the proposed structures.", "known_errors": ["Against 9 binding energies of H, O and small molecules on Ru, Rh and Ir, derived from measurements, the mean absolute error was 0.33 eV (29% of the mean size) in rev-vdW-DF2, 0.49 (43%) in r²SCAN+rVV10, 0.33 (29%) in optB88-vdW and 0.29 (25%) in RPBE. In rev-vdW-DF2, all of them were too strong. RPBE's error is mostly that of NH₃ and two alkanes, which it binds too weakly or not at all. In rev-vdW-DF2, 7 differences between them of over 0.2 eV (0.61 on average) were 25% off, and 100% had the right sign. So rev-vdW-DF2 missed our pass mark (0.2 eV and 25%, with differences under 50% off and 85% right in sign). Trends between faces are barely tested. No measured case had a halogen, a precursor or a large ligand, or was on Mo or a compound.", "A random 75 early fragments were searched again, about three times as hard and from another seed. In rev-vdW-DF2 that found a state over 0.1 eV lower (3% of a mean formation energy) in 6 of them, by at most 0.8 eV. The larger ones among them had had about 50 to 65 starts on PET-MAD, where later ones have 112."], "adsorption_energy_eV": {"reaction": "Cl(g) → Cl*", "unpaired_electrons_in_the_gas": 1, "rev-vdW-DF2": -3.04, "r²SCAN+rVV10": -3.07, "optB88-vdW": -2.99, "RPBE": -2.52, "range": "0.55 eV, 19% of their mean size (0.08 eV without RPBE)", "signs": "agree"}, "formation_energy_eV": {"reaction": "HCl(g) → Cl* + 0.5 H2(g)", "rev-vdW-DF2": -0.76, "r²SCAN+rVV10": -0.8, "optB88-vdW": -0.78, "RPBE": -0.32, "range": "0.48 eV, 72% of their mean size (0.04 eV without RPBE)", "signs": "agree"}, "desorption": {"about": "Whole, by detailed balance with an ideal gas, assuming that every collision sticks with no barrier, on 15 sites a nm². It may react sooner. The adsorbate's atoms vibrate harmonically on a rigid slab, with imaginary modes and those under 50 cm⁻¹ raised to that, which understates the entropy of what is loosely bound.", "°C": [200, 300, 400], "rev-vdW-DF2_zero_point_change_on_adsorbing_eV": 0.02, "free_energy_of_adsorption_at_10_Pa_eV": {"rev-vdW-DF2": [-2.09, -1.89, -1.69], "r²SCAN+rVV10": [-2.11, -1.92, -1.72], "optB88-vdW": [-2.03, -1.83, -1.64], "RPBE": [-1.56, -1.37, -1.17]}, "log10_rate_constant_per_s": {"rev-vdW-DF2": [-18.1, -12.5, -8.6], "r²SCAN+rVV10": [-18.4, -12.8, -8.8], "optB88-vdW": [-17.5, -12.0, -8.2], "RPBE": [-12.5, -7.9, -4.7], "range": [5.9, 4.9, 4.1], "range_without_RPBE": [0.9, 0.8, 0.6]}}, "in_rev-vdW-DF2": {"bonded": "Cl to 2 Ru", "bonds_to_the_slab_Å": {"Cl1–Ru(s)": [2.58, 2.58]}, "bader_charge_e": -0.49, "work_function_eV": {"clean": 5.14, "with_it": 5.36}, "d_band_centre_of_the_bonded_atoms_when_clean_eV": -1.33, "largest_move_of_a_slab_atom_Å": 0.13, "wavenumbers_cm-1": "39 88 222", "poses_and_their_eV_above_it_on_the_structures_mesh": [["Cl to 2 Ru", 0.0], ["Cl to 1 Ru", 0.07]], "structure_Å": "Cl1 0.00 0.00 2.07; Ru(s) -0.83 -1.14 -0.09; Ru(s) 0.79 1.16 -0.09"}, "run_times": ["a search for a fragment's poses with the learned potential PET-MAD (65 atoms): 47 s on 16 vCPUs (AMD EPYC).", "relaxations with a learned potential, and not DFT (65 atoms): 3 s on one shared H100.", "rev-vdW-DF2 relaxation of a slab, 3 runs (64 to 65 atoms): 22 to 69 s each on 16 vCPUs (AMD EPYC).", "rev-vdW-DF2 single point on a slab, with a search for lower electronic states, 4 runs (64 to 65 atoms): 13 to 210 s each on 16 vCPUs (AMD EPYC).", "r²SCAN+rVV10 single point on a slab, with a search for lower electronic states, 2 runs (64 to 65 atoms): 57 to 154 s each on 16 vCPUs (AMD EPYC).", "optB88-vdW single point on a slab, with a search for lower electronic states, 2 runs (64 to 65 atoms): 25 to 42 s each on 16 vCPUs (AMD EPYC).", "RPBE single point on a slab, with a search for lower electronic states, 2 runs (64 to 65 atoms): 15 to 25 s each on 16 vCPUs (AMD EPYC).", "rev-vdW-DF2 force constants of an adsorbate by finite differences in the DFT code (65 atoms): 75 s on 16 vCPUs (AMD EPYC)."]}